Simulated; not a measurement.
{"formula": "Tl2EuP4O12", "space_group": "I-4", "property": "magnetic ordering temperature, exchange couplings and magnons", "method": {"name": "r²SCAN+U (U = 5.4 eV on Eu) linear response, with a classical Monte Carlo", "program": "The DFT code and UppASD 6.0.2", "known_error": "In our tests its ordering temperature was within a fifth of the measured one for two antiferromagnetic insulators of Eu, but up to nearly twice it for two ferromagnetic ones and for MnF₂, and 14 to 41% too low for 9 of 12 insulators of 3d elements."}, "notes": ["These values belong to the calculated collinear order, which may well not be the real one, and another order would have others.", "The spins are turned slightly, with all the electrons free to relax, and the energy is mapped on E = −Σ J e·e over pairs of unit vectors, so a positive J favours parallel spins.", "The response is on a k-mesh of 64 points, with 202 empty bands and a smearing of 0.05 eV.", "The values leave out spin–orbit coupling.", "The remaining notes are on the crystal's structure and ground state.", "r²SCAN can make the volume of a compound of divalent Eu 5% too small.", "r²SCAN puts europium's filled 4f states too high, so the real gap may be much wider than r²SCAN's.", "The ground state's two gaps alone don't show whether spin–orbit coupling has inverted the bands.", "With spin–orbit coupling a gap in r²SCAN is usually too narrow, unless the bands are inverted, so it needn't be nearer the real one than the gap without.", "r²SCAN can choose the wrong magnetic order, or give one to a crystal that really has none."], "caution": "Some of these results are doubtful; see the notes after them.", "structure": {"cell": {"a": 7.589, "c": 10.208}, "sites": [["Tl", "4e", 0, 0, 0.1676], ["Eu", "2c", 0, 0.5, 0.25], ["P", "8g", 0.1552, 0.2151, 0.531], ["O", "8g", 0.0512, 0.8101, 0.5667], ["O", "8g", 0.1214, 0.6805, 0.0464], ["O", "8g", 0.1877, 0.7493, 0.3428]], "relaxed_in": "r²SCAN", "starting_structure": "a guess, made by putting other elements into another crystal's structure, and relaxing or resizing it with learned potentials"}, "values": {"curie_temperature_K": null}, "ground_state": {"method": "r²SCAN", "program": "dft", "energy_above_hull_meV_per_atom": 3, "magnetic_order": "ferromagnetic", "kind_of_order_is_decided_in_this_method": false}, "notes_on_the_results": {"notes": ["In this calculation it is an insulator. Its spins are Eu 6.99 μB, with what they induce around them.", "No coupling reaches 0.01 meV, so its spins are as good as free, and there are no values.", "In our tests this response put near neighbours' couplings up to about 4 meV too far in favour of the order that it started from. With couplings as weak as these, that can decide whether the order is stable, and raise its temperature and its magnons' energies and speeds.", "The remaining notes are on the crystal's structure and ground state.", "The magnetic order is undecided, since the lowest states are too close to rank with confidence. The spins lie 7.4 Å or more apart and hardly couple, so they would be paramagnetic at all but the lowest temperatures."]}, "run_times": {"this_property": ["r²SCAN+U single point (19 atoms, 4×4×4 k-mesh, spin-polarised, light settings): 59 s on 4 vCPUs (Intel Xeon).", "r²SCAN+U single point with exchange couplings (19 atoms, 4×4×4 k-mesh, spin-polarised): 3.8 min on 16 vCPUs (Intel Xeon).", "Together these used 65 vCPU-minutes."]}}